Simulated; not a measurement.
{"formula": "Cs4Ge(P2Se6)2", "space_group": "Pca2_1", "property": "the gap in a hybrid made for molecules, with unscreened exchange at long range", "method": {"name": "a long-range corrected hybrid, starting from the crystal as relaxed in r²SCAN+rVV10", "program": "dft", "settings": {"hybrid": "LC-wPBE"}, "run_in": "LC-ωPBE", "as_run": ["The DFT code calculated the crystal as relaxed in r²SCAN+rVV10, with no atom moved, in LC-ωPBE, which has no exact exchange at short range and 100% at long range, on PBE."], "in_general": "CAM-B3LYP (Yanai et al., 2004) and LC-ωPBE (Vydrov and Scuseria, 2006) lack a crystal's screening. Spin–orbit coupling and zero-point motion are left out. Allowing for those, in our tests CAM-B3LYP's gaps were 1 to 3 eV too wide in semiconductors and main-group oxides, and LC-ωPBE's 4 to 5, reaching 5 and 7 with partly filled d shells. CAM-B3LYP was within about 1 eV in alkali halides and alkaline-earth fluorides. The DFT code gives the levels and the moments. Our own scripts find the band edges, taking levels between the k-mesh's points from a like hybrid of shorter range."}, "notes": ["The DFT code calculated the crystal as relaxed in r²SCAN+rVV10, with no atom moved, in LC-ωPBE, which has no exact exchange at short range and 100% at long range, on PBE."], "values": {"band_gap_by_LC-ωPBE_in_eV": 6.83}, "structure": {"cell": {"a": 14.257, "b": 7.589, "c": 24.61}, "sites": [["Cs", "4a", 0.035, 0.2347, 0], ["Cs", "4a", 0.124, 0.27, 0.3919], ["Cs", "4a", 0.1737, 0.6828, 0.1259], ["Cs", "4a", 0.1797, 0.7176, 0.7652], ["Ge", "4a", 0.0774, 0.1681, 0.6917], ["P", "4a", 0.0466, 0.726, 0.3038], ["P", "4a", 0.1002, 0.2267, 0.8372], ["P", "4a", 0.1074, 0.3346, 0.5562], ["P", "4a", 0.2069, 0.1105, 0.5766], ["Se", "4a", 0.0169, 0.7556, 0.0162], ["Se", "4a", 0.0557, 0.945, 0.2386], ["Se", "4a", 0.0591, 0.4791, 0.2613], ["Se", "4a", 0.0697, 0.4389, 0.6422], ["Se", "4a", 0.1041, 0.9384, 0.6283], ["Se", "4a", 0.1053, 0.9788, 0.8778], ["Se", "4a", 0.1347, 0.458, 0.8826], ["Se", "4a", 0.1408, 0.7798, 0.3685], ["Se", "4a", 0.1821, 0.1958, 0.1292], ["Se", "4a", 0.1889, 0.5322, 0.5166], ["Se", "4a", 0.1941, 0.2216, 0.759], ["Se", "4a", 0.2391, 0.9835, 0.5023]], "relaxed_in": "r²SCAN+rVV10", "starting_structure": "a measured one from the Crystallography Open Database"}, "notes_on_the_results": {"notes": ["Band gap (LC-ωPBE): 6.83 eV, direct, at Γ. r²SCAN+rVV10's own gap is 1.56 eV, and direct."]}, "run_times": {"this_calculation": ["LC-ωPBE single point (84 atoms, 4 k-points): 99 min on 32 vCPUs (AMD EPYC).", "The DFT code, double-range-separated hybrid single point with band energies (84 atoms, 4 k-points, bands at 1 k-point): 50 min on 32 vCPUs (AMD EPYC).", "Together these used 79 vCPU-hours."]}}